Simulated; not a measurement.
{"material": "amorphous Ti₆₂Nb₂₃Sc₁₀Zr₅ oxide", "nominal_atomic_percent": {"Nb": 7.5, "O": 67.37, "Sc": 3.26, "Ti": 20.23, "Zr": 1.63}, "how_its_cells_were_made": "The learned potential PET-MAD-S 1.6 cooled 6 melts of about 99 atoms (starting temperature 2800 to 3400 K) at 63 to 74 K/ps, with its pressure corrected to DFT's, to 45% of their starting temperature, and then to 300 K in a few ps. VASP, in r²SCAN+rVV10 without spin, then relaxed each glass's atoms and volume at 0 K. Springs kept the hot anions from pairing. So fast a quench leaves more disorder than a real glass has, and the composition may really crystallise or unmix.", "cell": "Number 3 of 6. One cell's values scatter about the glass's.", "atoms_in_the_cell": {"Nb": 7, "O": 66, "Sc": 3, "Ti": 20, "Zr": 2}, "structure": {"method": "A learned potential's quench, last relaxed in r²SCAN+rVV10 by our DFT code.", "cubic_cell_side_angstrom": 10.561, "positions_angstrom": {"Nb": [[3.3, 6.92, 7.12], [3.24, 8.18, 0.08], [10.37, 0.03, 5.98], [9.31, 3.73, 4.65], [6.41, 1.58, 5.47], [3.68, 2.99, 1.49], [1.33, 2.2, 9.66]], "O": [[5.6, 3.51, 1.86], [8.95, 5.11, 3.55], [0.49, 0.44, 2.03], [6.17, 5.84, 3.85], [10.45, 2.75, 3.47], [8.85, 10.44, 9.91], [0.0, 8.76, 6.23], [7.07, 1.87, 10.37], [4.95, 8.04, 7.06], [8.38, 5.89, 8.27], [2.71, 1.37, 0.15], [4.74, 1.4, 1.27], [1.99, 3.63, 0.52], [5.9, 4.61, 7.43], [7.48, 8.17, 10.17], [9.73, 10.45, 4.26], [6.93, 10.34, 5.65], [2.52, 3.44, 5.36], [2.12, 2.4, 7.99], [2.75, 7.76, 8.65], [4.68, 2.71, 9.24], [5.84, 6.64, 9.2], [4.58, 7.21, 0.86], [3.54, 4.4, 2.92], [9.97, 6.29, 5.95], [3.46, 5.26, 8.44], [4.49, 1.26, 5.75], [3.67, 6.81, 3.33], [7.85, 4.55, 5.94], [8.39, 0.59, 1.92], [4.49, 9.31, 9.63], [0.66, 0.5, 9.21], [8.05, 2.31, 4.63], [1.99, 6.66, 0.26], [1.45, 8.7, 3.24], [8.19, 3.05, 1.81], [1.25, 5.76, 3.99], [6.9, 4.41, 9.79], [6.96, 2.17, 7.16], [1.43, 0.91, 5.84], [4.25, 5.71, 5.72], [9.73, 8.82, 1.15], [3.91, 9.25, 1.97], [7.59, 7.47, 5.34], [9.74, 7.76, 3.71], [2.78, 2.06, 2.9], [10.19, 2.47, 0.31], [2.5, 7.9, 5.58], [0.94, 4.33, 8.9], [3.06, 10.46, 3.99], [9.07, 5.22, 0.15], [6.11, 0.82, 3.33], [7.27, 8.72, 2.53], [6.44, 0.03, 8.64], [1.84, 5.69, 6.53], [5.59, 3.34, 4.82], [10.24, 8.23, 8.86], [10.42, 3.55, 6.26], [9.16, 0.57, 7.26], [7.38, 8.52, 7.56], [4.11, 4.76, 0.3], [6.99, 6.19, 1.45], [6.23, 10.27, 0.9], [8.76, 2.95, 8.72], [5.15, 8.81, 4.32], [1.77, 9.36, 0.41]], "Sc": [[5.05, 0.81, 9.88], [2.5, 0.19, 1.97], [7.91, 6.81, 3.33]], "Ti": [[7.54, 6.22, 10.28], [2.28, 5.13, 9.99], [7.71, 4.21, 7.75], [6.68, 1.82, 1.7], [5.97, 4.9, 5.45], [2.85, 5.08, 4.5], [6.36, 8.63, 5.85], [8.53, 3.52, 0.02], [5.7, 9.71, 2.68], [3.28, 8.46, 3.92], [7.92, 1.07, 8.66], [10.37, 9.3, 2.86], [1.44, 3.92, 7.03], [5.06, 4.41, 9.14], [0.53, 7.15, 4.91], [7.96, 9.58, 0.83], [0.02, 9.5, 10.03], [2.94, 1.49, 4.86], [9.8, 1.82, 2.04], [6.03, 8.39, 8.87]], "Zr": [[5.05, 5.69, 2.12], [9.1, 7.5, 7.3]]}}, "density": {"method": "The volume that VASP's r²SCAN+rVV10 gave after the learned potential's quench.", "known_error": "It was 4% from the measured density (root mean square) in 45 oxide glasses and dense films.", "g_per_cm3": 4.2}, "thermal_conductivity": {"method": "Calculated by the harmonic theory of Allen and Feldman, in r²SCAN+rVV10 without spin, by our plane-wave PAW DFT code. That relaxed the cell's atoms again at its volume, to 0.003 eV/Å, and found its force constants by perturbation theory, at 500 eV and Γ. They were interpolated to 4×4×4 wavevectors, with the long-ranged forces of the Born charges. A mode's diffusivity sums its couplings to the others by the heat flux, and we gave that sum's delta function a Gaussian's standard deviation of 1.2 meV, which is four spacings of the lower half of the modes. The modes have Bose–Einstein statistics, and the structure is frozen at every temperature. Anharmonicity, the long free paths of sound waves, any electrons' heat and a film's interfaces are left out.", "known_error": "It usually reads low, and it failed its check on films. For about 55 bulk oxide glasses at room temperature, it gave a median 0.8 of the measured value, and 0.65 to 1.1 for eight in ten. About a quarter of those were measured as diffusivities, which we multiplied by our own heat capacities. For 19 oxide and nitride films the median was 0.8 too, but that range was 0.5 to 1.6, and it predicted the changes between one laboratory's films no better than assuming none. In–Zn and In–Ga–Zn oxides read 0.45 to 0.75, and no oxide of Hf or Zr could be checked. Other temperatures are nearly unchecked, and the cold values can be much lower still, as Si₃N₄'s was at 100 K.", "at_300_k_w_per_m_k": 1.03, "along_x_y_and_z_at_300_k_w_per_m_k": [1.02, 1.08, 1.01], "by_temperature_w_per_m_k": {"100 K": 0.479, "150 K": 0.692, "200 K": 0.846, "250 K": 0.955, "300 K": 1.03, "400 K": 1.13, "500 K": 1.19, "600 K": 1.22}}, "dielectric_response": {"method": "Perturbation theory in r²SCAN+rVV10 by our DFT code, on a shifted 2×2×2 mesh, with the ions' part from the harmonic modes at Γ. One soft mode can dominate that part in a cell.", "known_error": "These weren't themselves checked against measurements. In 356 oxide cells both constants were a median 2% above those of a method in VASP, whose static constant erred by about 25% against measured oxides. That one was 1.6 to 1.8 times too high for five of nine films with much La or Zr, and only 0.4 to 0.6 of the four highest measured constants, those of Nb₂O₅, SrTa₂O₆, LaLuO₃ and a bismuth borate.", "electronic_dielectric_constant": 5.19, "static_dielectric_constant": 31.6, "mean_born_charges_e": {"Nb": 6.36, "O": -2.6, "Sc": 4.29, "Ti": 5.14, "Zr": 5.79}}, "run_times": ["r²SCAN+rVV10 relaxation, perturbation theory with a field and Allen–Feldman sums in our DFT code (98 atoms): 610 s on 16 vCPUs (AMD EPYC)."]}